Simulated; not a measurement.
{"material": "amorphous Si₇₇K₂₃ oxide", "nominal_atomic_percent": {"K": 8.66, "O": 62.34, "Si": 29.0}, "how_its_cells_were_made": "The learned potential PET-MAD-S 1.6 cooled 6 melts of about 100 atoms (starting temperature 4000 to 4400 K) at 89 to 98 K/ps, with its pressure corrected to DFT's, to 45% of their starting temperature, and then to 300 K in a few ps. VASP, in r²SCAN+rVV10 without spin, then relaxed each glass's atoms and volume at 0 K. Springs kept the hot anions from pairing. So fast a quench leaves more disorder than a real glass has, and the composition may really crystallise or unmix.", "cell": "Number 6 of 6. One cell's values scatter about the glass's.", "atoms_in_the_cell": {"K": 8, "O": 62, "Si": 29}, "structure": {"method": "A learned potential's quench, last relaxed in r²SCAN+rVV10 by our DFT code.", "cubic_cell_side_angstrom": 11.807, "positions_angstrom": {"K": [[6.06, 5.07, 2.8], [3.77, 2.93, 7.13], [3.03, 2.24, 2.96], [1.12, 8.97, 4.52], [6.07, 0.24, 1.48], [0.39, 4.69, 3.57], [6.0, 8.86, 8.95], [8.79, 6.58, 5.89]], "O": [[2.87, 4.59, 10.86], [9.23, 8.02, 1.03], [3.07, 9.11, 9.83], [9.4, 10.9, 6.45], [11.25, 4.33, 7.25], [4.79, 9.1, 11.72], [11.8, 8.1, 1.42], [3.39, 10.33, 5.4], [9.16, 0.74, 0.3], [9.08, 2.86, 7.28], [5.71, 9.48, 4.47], [3.75, 7.14, 7.94], [10.5, 9.33, 8.21], [7.02, 3.28, 9.15], [2.85, 1.55, 9.82], [1.52, 3.36, 8.53], [3.63, 9.05, 3.18], [7.09, 7.16, 3.81], [4.56, 5.3, 6.29], [2.11, 0.79, 6.22], [10.09, 10.98, 10.21], [8.96, 1.7, 9.64], [6.84, 10.46, 7.04], [2.83, 4.75, 1.79], [7.21, 0.21, 5.3], [11.44, 4.63, 9.85], [4.03, 6.45, 4.05], [11.38, 1.85, 6.24], [2.07, 7.33, 2.5], [4.44, 11.65, 3.35], [5.35, 1.51, 10.34], [0.4, 2.23, 10.66], [7.02, 1.22, 7.74], [10.07, 3.87, 4.96], [0.12, 10.97, 6.56], [4.56, 4.9, 8.84], [2.22, 9.2, 0.5], [4.68, 7.14, 1.67], [2.22, 6.6, 5.88], [2.9, 10.81, 7.93], [6.84, 7.67, 0.2], [5.46, 4.1, 11.14], [8.04, 10.12, 11.75], [6.41, 6.66, 7.77], [10.46, 10.31, 0.89], [4.74, 0.43, 6.67], [3.82, 1.78, 0.65], [2.71, 4.15, 4.84], [0.57, 4.29, 0.49], [10.01, 3.22, 11.62], [10.79, 8.66, 5.69], [0.77, 10.21, 9.53], [1.29, 5.97, 8.27], [1.73, 6.59, 0.05], [8.17, 9.44, 4.72], [0.67, 0.91, 8.43], [7.43, 2.55, 11.64], [10.89, 8.57, 10.77], [7.17, 9.35, 2.27], [1.6, 8.52, 7.66], [3.65, 11.3, 11.16], [4.71, 6.58, 10.9]], "Si": [[3.27, 11.48, 6.51], [2.21, 7.03, 7.45], [6.26, 2.85, 10.54], [8.08, 2.28, 8.38], [10.66, 9.87, 6.65], [7.8, 8.78, 0.91], [11.02, 9.76, 9.64], [3.87, 1.14, 11.05], [3.33, 5.53, 5.22], [11.5, 3.62, 11.12], [3.36, 9.74, 11.29], [6.35, 0.2, 6.71], [1.53, 7.82, 1.05], [10.41, 3.22, 6.33], [1.37, 1.98, 9.4], [4.35, 10.25, 4.03], [4.35, 5.05, 10.43], [7.97, 10.61, 5.78], [9.42, 11.03, 11.67], [8.93, 2.09, 11.22], [3.65, 7.47, 2.89], [0.54, 0.71, 6.83], [2.06, 9.67, 8.7], [7.0, 8.71, 3.82], [4.99, 6.05, 7.69], [0.46, 4.61, 8.45], [5.23, 7.58, 0.23], [2.08, 5.0, 0.45], [10.61, 8.71, 0.56]]}}, "density": {"method": "The volume that VASP's r²SCAN+rVV10 gave after the learned potential's quench.", "known_error": "It was 4% from the measured density (root mean square) in 45 oxide glasses and dense films.", "g_per_cm3": 2.14}, "thermal_conductivity": {"method": "Calculated by the harmonic theory of Allen and Feldman, in r²SCAN+rVV10 without spin, by our plane-wave PAW DFT code. That relaxed the cell's atoms again at its volume, to 0.003 eV/Å, and found its force constants by perturbation theory, at 500 eV and Γ. They were interpolated to 4×4×4 wavevectors, with the long-ranged forces of the Born charges. A mode's diffusivity sums its couplings to the others by the heat flux, and we gave that sum's delta function a Gaussian's standard deviation of 1.4 meV, which is four spacings of the lower half of the modes. The modes have Bose–Einstein statistics, and the structure is frozen at every temperature. Anharmonicity, the long free paths of sound waves, any electrons' heat and a film's interfaces are left out.", "known_error": "It usually reads low, and it failed its check on films. For about 55 bulk oxide glasses at room temperature, it gave a median 0.8 of the measured value, and 0.65 to 1.1 for eight in ten. About a quarter of those were measured as diffusivities, which we multiplied by our own heat capacities. For 19 oxide and nitride films the median was 0.8 too, but that range was 0.5 to 1.6, and it predicted the changes between one laboratory's films no better than assuming none. In–Zn and In–Ga–Zn oxides read 0.45 to 0.75, and no oxide of Hf or Zr could be checked. Other temperatures are nearly unchecked, and the cold values can be much lower still, as Si₃N₄'s was at 100 K.", "cautions": ["Some of these results are doubtful; see the notes after them."], "at_300_k_w_per_m_k": 0.697, "along_x_y_and_z_at_300_k_w_per_m_k": [0.876, 0.64, 0.576], "by_temperature_w_per_m_k": {"100 K": 0.365, "150 K": 0.492, "200 K": 0.582, "250 K": 0.648, "300 K": 0.697, "400 K": 0.766, "500 K": 0.811, "600 K": 0.84}, "notes_on_the_results": {"cautions": ["In this cell, some interpolated modes away from Γ are imaginary, and are left out."]}}, "dielectric_response": {"method": "Perturbation theory in r²SCAN+rVV10 by our DFT code, on a shifted 2×2×2 mesh, with the ions' part from the harmonic modes at Γ. One soft mode can dominate that part in a cell.", "known_error": "These weren't themselves checked against measurements. In 356 oxide cells both constants were a median 2% above those of a method in VASP, whose static constant erred by about 25% against measured oxides. That one was 1.6 to 1.8 times too high for five of nine films with much La or Zr, and only 0.4 to 0.6 of the four highest measured constants, those of Nb₂O₅, SrTa₂O₆, LaLuO₃ and a bismuth borate.", "electronic_dielectric_constant": 2.09, "static_dielectric_constant": 5.43, "mean_born_charges_e": {"K": 1.17, "O": -1.57, "Si": 3.04}}, "run_times": ["r²SCAN+rVV10 relaxation, perturbation theory with a field and Allen–Feldman sums in our DFT code (99 atoms): 508 s on 16 vCPUs (AMD EPYC)."]}